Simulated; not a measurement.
{"property": "capture of carriers at a defect's level", "host": "crystalline InGaZnO₄, with Ga and Zn ordered in rows", "formula": "InGaZnO4", "space_group": "P2/m", "defect": "Li on a site of Zn next to a vacancy of Ga", "symbol": "Li_Zn–v_Ga", "level": "(-1/-2)", "series": ["Capture at the levels of Li_Zn–v_Ga in crystalline InGaZnO₄, with Ga and Zn ordered in rows", "Capture at the (-1/-2) level of Li_Zn in crystalline InGaZnO₄, with Ga and Zn ordered in rows, alone and with a neighbouring defect", "Capture at the (-1/-2) level of v_Ga in crystalline InGaZnO₄, with Ga and Zn ordered in rows, alone and with a neighbouring defect"], "method": "Every value is calculated by DFT, and not measured, in our plane-wave PAW DFT code. Each is under its method's name: the screened hybrid HSE06; DD-r²SCAN, which is r²SCAN with a share of 1/ε∞ = 0.247 of unscreened exact exchange; the middle-range hybrid HISS; or plain r²SCAN, whose gap is too narrow. The cell has 168 sites, on r²SCAN's lattice, with one mean-value k-point and smooth cutoffs centred on 510 eV (HSE06 and HISS) and 540 eV (DD-r²SCAN and r²SCAN). Each charge's start came from a search of many sites, shapes and spins in r²SCAN and HSE06, on an earlier build. HSE06 relaxed those starts. To find two states that a downhill path joins, one charge's structure is then given the other charge and relaxed. Each method relaxed both states at those spins, and followed each along the line through the minima, with closed shells kept unpolarised. Lower electronic states were searched for at both minima's structures, and not at the other points. The points take a looser SCF tolerance than the default, which moved a test's energy by under 0.2 meV. Where the carrier leaves its orbital on the defect, the difference of the two curves is extended as a straight line. Levels have Kumagai and Oba's correction (Phys. Rev. B 89, 195205), and count from that method's own band edges. The ions beyond the cell are added, as a second vibration that a point charge displaces, to the relaxation energies, Huang–Rhys factors, light, barriers and cross-sections. Cross-sections follow Alkauskas, Yan and Van de Walle (Phys. Rev. B 90, 075202), on each method's anharmonic curves. All take HSE06's electron–phonon coupling with the bands within 26 meV of the edge, uncorrected for the cell's charge, and a point charge's Sommerfeld factor at HSE06's harmonic mean mass. That analysis is by our own code. There is no spin–orbit coupling, dispersion term, vibrational entropy or narrowing of the gap by vibrations.", "lab_check": {"result": "This kind missed most of the marks that were set before it was compared with measurements. Only its levels passed. The figures are HSE06's, mostly for Si, Ge and GaN, and no gate oxide or silicon nitride was checked.", "levels": "Passed in HSE06 and DD-r²SCAN, and missed in the other two. 55 of 57 were found, and missed by 0.13 eV on average (10% of the gap), and by up to 0.67. DD-r²SCAN's missed by 0.13, HISS's by 0.18 and r²SCAN's by 0.28. Differences within a host missed by 0.14 eV, which is 90% of their mean size, though those over 0.2 eV had the right sign in 93% of pairs. The only three in oxides (Ga₂O₃ and ZnO) were all about 0.4 eV too shallow (34 to 71% of their depth). HSE06's gaps of GaN and AlN are 8% too narrow, and the other hybrids' 5 to 16% too wide. Oxides' gaps may be further off.", "relaxation_energies": "Missed. 20 were too large by 0.17 eV on average (53% of the measured mean), as an offset and not a factor, and the other hybrids' were larger still. In GaN about 0.07 eV of that comes from how the measured ones are defined. Changes within a host were good to 28%, and those over 0.1 eV had the right sign in 96% of pairs. Ten phonon energies were 37% too low, largely as they leave out the ions beyond the cell.", "light": "Missed. All 16 energies were too low, by 0.45 eV on average (17%; DD-r²SCAN's missed by 12% and HISS's by 11%) and by up to 1.3 in ZnO, though changes over 0.2 eV within a host all had the right sign. Ten widths in GaN were within 11% on average, but their order was unreliable.", "cross_sections": "Missed badly. 30 of 44 got a value. The 16 that release under three times their relaxation energy were off by a median factor of 10, and by up to 10⁵. The other 14 were off by a median factor of about 6,000, and by up to 10¹⁰ or more, nearly all too low, as were all 7 at attractive centres.", "barriers": "Missed. The cross-sections' own had a value for only 11, which missed by 0.02 eV on average, or as much as their size. Of the 16 classical barriers on the curves, 8 were under 0.1 eV, and the rest were 0.12 to 2.3 eV. So a high barrier or a small cross-section here doesn't show that the real capture is slow."}, "known_error": "A random sample, of 69 levels of 25 defects, was repeated in HSE06 in a cell about twice as large, at one k-point. In gaps over 2 eV the levels moved by 0.3% of the gap on average, the relaxation energies by 1.5% of their mean and the barriers by 5% of theirs. In narrower gaps those were 1.3%, 7% and 27%, the last mostly in a few cases. Cross-sections typically moved under twofold, but at worst by over 10⁵ (in Ge). By the later, fuller set of those repeats, about one in nine distances between the minima, and one in seven Huang–Rhys factors, moved by 10% or more. Searching 26 crossings in all coordinates changed their barriers by about 20% of their mean, and lowered 5 by over 0.1 eV. In a small cell, VASP's HSE06 repeated 172 sums of the two relaxation energies to 0.3% of their mean in the wider gaps, and to 0.5% in the narrower. In one more it ended in another electronic state, and was 55% higher. A barrier that rests on an extended curve is rough. Searching 61 defects again, with three times the random moves, found a lower state at 7 of their 183 stable charges (4%).", "definitions": "Q is the mass-weighted distance along the straight line from the higher charge's minimum (x = 0) to the lower's (x = 1). A charge's relaxation energy is its energy at the other's structure above its own minimum. Its phonon energy is from the cell's curvature along Q about that minimum, and its Huang–Rhys factor counts the phonons in its relaxation. A barrier on the curves is the least classical energy at which the two states meet, with the carrier at its band's edge. Tunnelling or a crossing off the line can make a real activation energy far lower, and a repulsive centre's field adds to it. Marcus's is (released − λ)²/4λ, for the mean relaxation energy λ, where the two are within twofold. A capture is inverted if it releases more than the final charge's relaxation energy. Light's energies are vertical ones, between the level and that band's edge. They're given where they lie in the gap and both charges keep the carrier on the defect, and don't show that it glows. A width is at half height, for a Gaussian. It takes one vibration along the line for all those in the cell, and so is narrower than they would give wherever soft and stiff ones both take part. A cross-section is for direct capture by many phonons alone, into one final structure, and is the coefficient over √(3kT/m), with the density-of-states mass. It leaves out capture through excited or hydrogen-like states, other vibrations, Auger capture and light, so a real one can be far larger. The carrier is taken to be in its band, though many oxides trap holes by themselves. A host's atom between the sites, with an empty site beside it, has sometimes just swung aside by about 1 Å, with its bonds whole. A small v is a vacancy.", "notes_with_values_in_HSE06_unless_they_name_another_method": ["Some of these results are doubtful; see the notes after them."], "band_gap_eV": {"HSE06": 3.02, "DD-r²SCAN": 4.08, "HISS": 4.04, "r²SCAN": 1.79}, "level_above_valence_band_eV": {"HSE06": 2.29, "DD-r²SCAN": 2.85, "HISS": 2.79, "r²SCAN": 1.31}, "distance_between_the_minima_u½Å": {"HSE06": 2.91, "DD-r²SCAN": 2.83, "HISS": 2.84, "r²SCAN": 2.84}, "longest_move_of_an_atom_Å": {"HSE06": 0.18, "DD-r²SCAN": 0.17, "HISS": 0.18, "r²SCAN": 0.16}, "part_of_each_relaxation_energy_from_ions_beyond_the_cell_eV": 0.26, "states": [{"charge": -1, "net_spin_μB": 1, "structure_in_HSE06": "One O lies between the sites, with 1 O at 1.30 Å and 1 In at 2.25 Å. One Li lies on a 5-fold site of Zn, with 4 O at 1.94 to 2.23 Å. A 5-fold site of Ga is empty, 1.46 Å from the O and 3.50 Å from the Li. A 4-fold site of O is empty, 1.91 Å from the O and 2.22 Å from the Li. The two empty sites are 1.87 Å apart. Those two atoms are 3.16 Å apart.", "relaxation_energy_eV": {"HSE06": 1.36, "DD-r²SCAN": 1.43, "HISS": 1.51, "r²SCAN": 0.78}, "phonon_energy_meV": {"HSE06": 33, "DD-r²SCAN": 35, "HISS": 36, "r²SCAN": 31}, "Huang_Rhys_factor": {"HSE06": 37.0, "DD-r²SCAN": 37.0, "HISS": 39.0, "r²SCAN": 21.0}}, {"charge": -2, "net_spin_μB": 0, "structure_in_HSE06": "One O lies between the sites, with 1 O at 1.44 Å and 1 In at 2.09 Å. One Li lies on a 5-fold site of Zn, with 4 O at 1.92 to 2.25 Å. A 5-fold site of Ga is empty, 1.52 Å from the O and 3.44 Å from the Li. A 4-fold site of O is empty, 1.86 Å from the O and 2.17 Å from the Li. The two empty sites are 1.87 Å apart. Those two atoms are 3.01 Å apart.", "relaxation_energy_eV": {"HSE06": 1.52, "DD-r²SCAN": 1.57, "HISS": 1.65, "r²SCAN": 1.33}, "phonon_energy_meV": {"HSE06": 37, "DD-r²SCAN": 39, "HISS": 40, "r²SCAN": 35}, "Huang_Rhys_factor": {"HSE06": 38.0, "DD-r²SCAN": 38.0, "HISS": 39.0, "r²SCAN": 34.0}}], "electron_capture": {"reaction": "Li_Zn–v_Ga(-1) + e⁻ → Li_Zn–v_Ga(-2)", "centre": "repulsive", "energy_released_eV": {"HSE06": 0.73, "DD-r²SCAN": 1.23, "HISS": 1.25, "r²SCAN": 0.49}, "barrier_on_the_curves_eV": {"DD-r²SCAN": 0.02, "HISS": 0.02}, "Marcus's_barrier_eV": {"HSE06": 0.09, "DD-r²SCAN": 0.01, "HISS": 0.02, "r²SCAN": 0.08}, "absorbed_light_that_frees_the_carrier_eV": {"HSE06": 2.09, "DD-r²SCAN": 2.67, "HISS": 2.76, "r²SCAN": 1.27}, "direct_multiphonon_cross_section_at_300_K_cm²": {"HSE06": 1.3e-19, "DD-r²SCAN": 2.8e-18, "HISS": 2.3e-18, "r²SCAN": 5.5e-20}, "its_range_among_the_hybrids_in_decades": 1.3, "in_HSE06": {"coupling_eV_per_u½Å": 0.0043, "coupling_taken_at": "Li_Zn–v_Ga(-2)", "Sommerfeld_factor_at_300_K": 0.041, "coefficient_at_300_K_cm³_per_s": 3e-12, "cross_section_cm²": {"150 K": 1.2e-20, "450 K": 4e-19}, "its_activation_energy_near_300_K_eV": 0.08}}, "hole_capture": {"reaction": "Li_Zn–v_Ga(-2) + h⁺ → Li_Zn–v_Ga(-1)", "centre": "attractive", "energy_released_eV": {"HSE06": 2.29, "DD-r²SCAN": 2.85, "HISS": 2.79, "r²SCAN": 1.31}, "barrier_rests_on_an_extended_curve_in": "HSE06, DD-r²SCAN, HISS and r²SCAN", "Marcus's_barrier_eV": {"HSE06": 0.12, "DD-r²SCAN": 0.3, "HISS": 0.23, "r²SCAN": 0.01}, "emitted_light_eV": {"HSE06": 0.93, "DD-r²SCAN": 1.42, "HISS": 1.28, "r²SCAN": 0.52}, "its_width_at_0_K_eV": {"HSE06": 0.49, "DD-r²SCAN": 0.55, "HISS": 0.57, "r²SCAN": 0.36}, "doubts_on_the_cross_section": "An attractive centre often captures much faster through its hydrogen-like states.", "direct_multiphonon_cross_section_at_300_K_cm²": {"HSE06": 1.9e-17, "DD-r²SCAN": 1.6e-19, "HISS": 8.6e-19, "r²SCAN": 1.9e-16}, "its_range_among_the_hybrids_in_decades": 2.1, "in_HSE06": {"coupling_eV_per_u½Å": 0.0022, "coupling_taken_at": "Li_Zn–v_Ga(-1)", "Sommerfeld_factor_at_300_K": 35.0, "coefficient_at_300_K_cm³_per_s": 1.6e-10, "cross_section_cm²": {"150 K": 1.1e-17, "450 K": 3.9e-17}, "its_activation_energy_near_300_K_eV": 0.04}}, "agreement_between_methods": {"the_level_lies": {"in the gap's upper half": "HSE06, DD-r²SCAN, HISS and r²SCAN"}, "the_lower_barrier_on_the_curves_is": {"the electron's": "HSE06, DD-r²SCAN, HISS and r²SCAN"}, "the_electron's_capture_is": {"not inverted": "HSE06, DD-r²SCAN, HISS and r²SCAN"}, "the_hole's_capture_is": {"inverted": "HSE06, DD-r²SCAN, HISS and r²SCAN"}, "range_of_λ_among_the_hybrids_as_percent_of_its_mean": 9}, "atoms_in_HSE06": {"orbital_that_takes_the_carrier": "By Löwdin's projections at x = 0.5 and one k-point, which can make like atoms differ, it has 56% on O1 (mostly p) and 30% on O2 (mostly p), and 1% on the half of the atoms that is furthest from the defect.", "bonds_and_near_distances_that_change_most_Å_from_-1_to_-2": ["In2–O2 2.401 → 2.140", "O8–O2 2.914 → 3.109", "In3–O2 2.339 → 2.149", "O9–O2 4.035 → 4.217", "In1–O1 2.253 → 2.089", "O1–O2 1.303 → 1.444", "O1–O7 3.105 → 3.234", "In2–O12 2.140 → 2.201", "In2–O11 2.177 → 2.236"], "columns": "atom | place at x = 0, in Å from the defect's middle | move to x = 1, in Å | moments at x = 0 and 1, in μB | Bader charges likewise", "nearest_atoms": ["Li1 | 0.64 2.02 -0.17 | -0.03 -0.05 0.03 | 0.00 0.00 | 0.90 0.90", "O1 | -0.30 -0.77 0.99 | 0.07 0.09 0.01 | 0.53 0.00 | -0.34 -0.67", "O2 | -1.43 -1.30 1.36 | 0.02 -0.03 0.17 | 0.39 0.00 | -0.44 -0.73", "O3 | 0.73 1.82 1.76 | 0.02 0.06 0.01 | 0.00 0.00 | -1.34 -1.34", "O4 | -1.14 2.70 -0.63 | 0.00 0.00 0.00 | 0.00 0.00 | -1.38 -1.38", "O5 | 2.42 2.79 -0.44 | 0.00 -0.01 -0.01 | 0.00 0.00 | -1.38 -1.38", "Zn1 | 2.49 -1.22 -0.19 | -0.07 0.01 0.02 | 0.00 0.00 | 1.34 1.34", "O6 | 0.62 1.64 -2.37 | -0.01 -0.01 0.00 | 0.00 0.00 | -1.36 -1.36", "In1 | 0.79 -0.03 2.82 | -0.03 -0.02 -0.10 | 0.01 0.00 | 1.97 1.96", "O7 | -0.94 -3.33 -0.64 | -0.01 -0.04 -0.01 | 0.00 0.00 | -1.30 -1.30", "O8 | -2.92 0.13 -0.69 | -0.05 0.01 -0.02 | 0.00 0.00 | -1.31 -1.31", "Ga1 | 0.63 -0.15 -2.90 | -0.01 -0.01 0.01 | 0.00 0.00 | 1.94 1.94", "O9 | -0.88 -1.04 -2.62 | -0.02 -0.01 -0.02 | 0.00 0.00 | -1.32 -1.32", "O10 | 2.17 -1.09 -2.29 | -0.01 0.00 0.00 | 0.00 0.00 | -1.33 -1.33", "In2 | -1.00 -3.10 2.90 | 0.01 0.07 -0.12 | 0.02 0.00 | 1.97 1.97", "In3 | -2.71 -0.13 2.92 | 0.05 -0.03 -0.10 | 0.01 0.00 | 1.97 1.97", "O11 | -2.62 -2.05 3.93 | -0.03 -0.01 0.02 | 0.00 0.00 | -1.33 -1.34", "O12 | -0.99 -4.96 3.96 | 0.00 0.06 -0.03 | 0.00 0.00 | -1.34 -1.34"]}, "curves_in_HSE06": {"columns": "x | Q in u½Å | the cell's energy in eV above its own minimum, of Li_Zn–v_Ga(-1) | of Li_Zn–v_Ga(-2). Brackets mark a point that the curve leaves out, as one charge's electrons are changing their state there or before it, and a dash one that wasn't obtained.", "points": ["-1.54 | -4.47 | 2.552 | –", "-1.12 | -3.25 | 1.394 | (4.180)", "-0.73 | -2.12 | 0.598 | (3.193)", "-0.35 | -1.03 | 0.140 | 2.193", "0.00 | 0.00 | 0.000 | 1.262", "0.25 | 0.73 | 0.071 | 0.727", "0.50 | 1.45 | 0.282 | 0.331", "0.75 | 2.18 | 0.631 | 0.085", "1.00 | 2.91 | 1.099 | 0.000", "1.32 | 3.85 | (1.617) | 0.150", "1.64 | 4.77 | – | 0.614", "1.96 | 5.69 | – | 1.415", "2.27 | 6.62 | – | 2.618"]}, "host_crystal": {"primitive_cell_Å": ["6.6346 0.0248 0.0275", "-1.6479 2.8543 0.0000", "1.6985 0.9806 8.6074"], "supercell_matrix": [[-2, -3, 1], [0, 3, -1], [-1, -3, -1]], "nearest_image_Å": 13.2, "means_over_directions_in_r²SCAN": {"optical_permittivity": 4.05, "static_permittivity": 11.9, "mean_longitudinal_optical_phonon_meV": 70}, "masses_of_one_band_and_valley_in_HSE06": {"electron": {"density_of_states": 0.25, "harmonic_mean": 0.25}, "hole": {"density_of_states": 2.1, "harmonic_mean": 1.7}}}, "notes_on_the_results": {"notes_with_values_in_HSE06_unless_they_name_another_method": ["Li_Zn–v_Ga(-2) is never the lowest charge (a negative U), by at least 0.20 eV: -1 and -3 are equal at 2.09 eV from the valence band's edge.", "In r²SCAN the search's lowest Li_Zn–v_Ga(-2) had a net spin of 2 μB, but that method's values here are at HSE06's spin."]}, "run_times": ["HSE06 relaxation and search for lower electronic states in our DFT code, 3 runs (167 atoms): 33 to 44 s each on one H100.", "HSE06 in our DFT code: both charges' relaxations, the points of both curves, and the searches for lower electronic states (167 atoms): 242 s on one H100.", "HSE06 relaxation of the perfect supercell, and band edges in the primitive cell, in our DFT code (168 atoms): 20 s on one H200.", "HSE06 electron–phonon couplings with the band edges in our DFT code (167 atoms): 195 s on one H100.", "DD-r²SCAN in our DFT code: both charges' relaxations, the points of both curves, and the searches for lower electronic states (167 atoms): 325 s on one H100.", "DD-r²SCAN relaxation of the perfect supercell, and band edges in the primitive cell, in our DFT code (168 atoms): 27 s on one H200.", "HISS in our DFT code: both charges' relaxations, the points of both curves, and the searches for lower electronic states (167 atoms): 359 s on one H100.", "HISS relaxation of the perfect supercell, and band edges in the primitive cell, in our DFT code (168 atoms): 41 s on one H200.", "r²SCAN in our DFT code: both charges' relaxations, the points of both curves, and the searches for lower electronic states (167 atoms): 1,110 s on 32 vCPUs (Intel Xeon 6975P-C).", "r²SCAN relaxation of the perfect supercell, and band edges in the primitive cell, in our DFT code (168 atoms): 18 s on 32 vCPUs (AMD EPYC)."]}